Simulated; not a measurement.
{"formula": "Mg3ScS4", "space_group": "I4/mmm", "property": "magnetic ground state among collinear orders", "method": {"name": "r²SCAN", "program": "dft", "known_error": "On metals with no moment on V to Ni or in an f shell in our tests, it told rightly whether a magnet has a net moment or is an antiferromagnet in 4 of 7, gave moments to 7 of 18 that have no magnetic order, and made weak magnets' moments several times too large. Its competing phases and elements may have used any of our builds. Put on one zero, their energies agreed within 0.13 meV per atom in nine of ten, but about one magnetic run in fifty ended in another state."}, "notes": ["The moments are spins alone, and a site's is that within a sphere whose radius is about 0.4 of its atom's shortest bond."], "caution": "Some of these results are doubtful; see the notes after them.", "structure": {"cell": {"a": 5.202, "c": 10.502}, "sites": [["Mg", "2a", 0, 0, 0], ["Mg", "4d", 0, 0.5, 0.25], ["Sc", "2b", 0, 0, 0.5], ["S", "4c", 0, 0.5, 0], ["S", "4e", 0, 0, 0.2455]], "relaxed_in": "r²SCAN", "starting_structure": "a calculated one from the Alexandria database"}, "values": {"magnetic_order": "antiferromagnetic", "kind_of_order_is_decided_in_this_method": true, "net_moment_μB_per_formula_unit": 0.0, "site_moments_μB": {"Sc": [0.36, -0.36]}, "list_of_orders": [{"order": "the ground state's order (spins opposed in none of the Sc–Sc pairs at 5.20 Å and all at 6.40 Å)", "energy_meV_per_magnetic_atom": -23}, {"order": "spins opposed in half of the Sc–Sc pairs at 5.20 Å and half at 6.40 Å", "energy_meV_per_magnetic_atom": -4.4}, {"order": "no moments", "energy_meV_per_magnetic_atom": 0}]}, "ground_state": {"method": "r²SCAN", "program": "dft", "energy_above_hull_meV_per_atom": 91}, "notes_on_the_results": {"notes": ["By their coarse meshes of k-points, the list's energies can be several meV off.", "Spins are parallel out to 5.20 Å, and opposed in all of the Sc–Sc pairs at 6.41 Å and in none at 7.36 Å. The spins form alternating (001) layers, 5.3 Å apart. The pairs that S bridges at over 140° are Sc–S–Sc at 5.20 Å (180°), all parallel. Only some starts reach its moments, and DFT often gives such a metal moments that the real one lacks, so this one's may not be real.", "This is the lowest state found from seven collinear starts. The list's distances and energies, per Sc, are from rougher runs with fewer k-points, on the structure relaxed from parallel spins. With the two compared states relaxed and with the full k-points, this state lies 20 meV per Sc below the state without moments."]}}